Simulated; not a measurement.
{"formula": "Cu2SiO3", "space_group": "Imm2", "property": "effective masses", "method": {"name": "r²SCAN without spin–orbit coupling or phonons, as the bare bands' conductivity masses, averaged over each edge's carriers at 300 K", "program": "The DFT code and BoltzTraP2 26.3.1"}, "notes": ["A carrier's mass is the harmonic mean over directions.", "The distance to the next band is the least at one k-point, among the states within 0.1 eV of the edge.", "Coordinates of k are in the reciprocal axes of the conventional cell.", "The remaining notes are on the crystal's structure and ground state.", "r²SCAN binds monovalent Cu in oxides too weakly against divalent Cu and the metal, by about 0.1 eV for each Cu atom in our test against measurement. So it makes Cu₂O unstable against CuO and Cu, though the real one is stable.", "r²SCAN puts Cu's and Ag's filled d levels too high, so such a compound's gap is typically 0.8 to 1.5 eV too narrow, and can close."], "caution": "Some of these results are doubtful; see the notes after them.", "values": {"electron_mass_mₑ": 0.62, "electron_masses_by_direction_mₑ": {"along b": 0.5, "along a": 0.58, "along c": 0.86}, "electron_density_of_states_mass_mₑ": 0.62, "effective_density_of_conduction_states_at_300_K_per_cm3": 1.2e+19, "conduction_bottom_at": "Γ", "distance_to_the_next_conduction_band_eV": 2.46, "hole_mass_mₑ": 5.1, "hole_masses_by_direction_mₑ": {"along c": 4.9, "along a": 5.1, "along b": 5.3}, "hole_density_of_states_mass_mₑ": 5.5, "effective_density_of_valence_states_at_300_K_per_cm3": 3.2e+20, "valence_top_at": "zone-boundary point k = (0, 1, 0)", "distance_to_the_next_valence_band_eV": 0.16}, "structure": {"cell": {"a": 2.834, "b": 10.689, "c": 4.382}, "sites": [["Cu", "4d", 0, 0.278, 0], ["Si", "2a", 0, 0, 0.0418], ["O", "2b", 0, 0.5, 0.341], ["O", "4d", 0, 0.1264, 0.2458]], "relaxed_in": "r²SCAN", "starting_structure": "a guess, made by putting other elements into a known structure and scaling its cell"}, "ground_state": {"method": "r²SCAN", "program": "dft", "energy_above_hull_meV_per_atom": 231, "magnetic_order": "none"}, "notes_on_the_results": {"notes": ["HSE06 puts the valence top at zone-boundary point k = (0.5, 0.5, 0.5), so the holes' masses may differ from these.", "The gap of these bands, 0.94 eV, is well under HSE06's with spin–orbit coupling, 2.39, so their edges may be other states than the real ones, or have other shapes.", "The remaining notes are on the crystal's structure and ground state.", "The crystal's relaxation moved far from the starting structure."], "on_the_method": {"known_error": "We have no test on bands as narrow as its holes', whose masses depend strongly on the functional, and whose real carriers often hop as small polarons."}}, "run_times": {"this_property": ["r²SCAN single point with band energies, 5 runs (6 atoms, 432 k-points): from 10 s (bands at 78 k-points) to 21 s (bands at 320 k-points) on 4 vCPUs (AMD EPYC), summing to 71 s.", "BoltzTraP2, band interpolation and Boltzmann transport (6 atoms, 3 bands, 461 irreducible k-points): 10 s on 4 vCPUs (AMD EPYC).", "Together these used 5.4 vCPU-minutes."]}}